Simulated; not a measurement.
{"formula": "Yb3P2S8", "space_group": "P-3m1", "property": "electric field gradients and quadrupole couplings", "method": {"name": "r²SCAN+rVV10", "program": "dft", "known_error": "In our tests on 74 crystals, 83 quadrupole couplings of various elements lay typically 10% from the measured ones, and within 25% four times in five, though small ones can be far off."}, "notes": ["The gradients are for atoms at rest. Vzz is the tensor's principal value of largest size. A coupling is the size of eQVzz/h, for the isotope's tabulated quadrupole moment Q (Stone, IAEA, INDC(NDS)-0833, 2021). A site's number counts its element's sites in the structure's order.", "Spin–orbit coupling is left out, which can move the gradients at and beside Yb. In our tests it moved some heavy elements' by next to nothing, and Bi's in Bi₂Se₃ by over half.", "The remaining notes are on the crystal's structure and ground state.", "r²SCAN binds trivalent Yb too weakly, by about 0.6 eV for each Yb atom beyond its usual error, and divalent YbCl₂ by 0.4, in our tests against measurement."], "caution": "Some of these results are doubtful; see the notes after them.", "structure": {"cell": {"a": 8.186, "c": 5.94}, "sites": [["Yb", "3e", 0.5, 0, 0], ["P", "2d", "1/3", "2/3", 0.3929], ["S", "2d", "1/3", "2/3", 0.7522], ["S", "6i", 0.1953, 0.8047, 0.2853]], "relaxed_in": "r²SCAN+rVV10", "starting_structure": "a calculated one from the Open Quantum Materials Database"}, "values": {"sites": {"Yb": {"Vzz_1e21_V_per_m2": null}, "P": {"Vzz_1e21_V_per_m2": 1.23, "asymmetry": 0.0}, "S1": {"Vzz_1e21_V_per_m2": 17.7, "asymmetry": 0.0, "Vzz_axis": "along c (towards a neighbouring P)", "isotope": "33S", "quadrupole_coupling_size_MHz": 29.7, "highest_NQR_line_MHz": 14.9}, "S2": {"Vzz_1e21_V_per_m2": 19.0, "asymmetry": 0.03, "Vzz_axis": "towards a neighbouring P", "isotope": "33S", "quadrupole_coupling_size_MHz": 31.9, "highest_NQR_line_MHz": 16.0}}}, "ground_state": {"method": "r²SCAN+rVV10", "program": "dft", "energy_above_hull_meV_per_atom": 101, "magnetic_order": "none"}, "notes_on_the_results": {"notes": ["In 10²¹ V/m², Vzz comes out as −6.57 (asymmetry 0.18) at Yb. That isn't given as a value, since the f shell may be partly filled, and this calculation can't be relied on for which of its orbitals are filled.", "By Löwdin's projections, S1's p orbital along the axis of Vzz holds 1.21 electrons, and the two across it 1.70 each on average; S2's p orbital along the axis of Vzz holds 1.16 electrons, and the two across it 1.68 each on average. These counts move charge from anions to cations, so they compare only between sites with like neighbours, and to about 0.03 electron. In our tests such counts followed large changes of a gradient, but not always those of about 10%.", "At P, a coarser mesh of k-points may change the gradient by up to a quarter, or by 0.04 × 10²¹ V/m² where it is small.", "The remaining notes are on the crystal's structure and ground state.", "r²SCAN puts ytterbium's filled 4f states too high, which often closes a gap. In that functional the crystal's electrons nearly fill whole bands, so the real one may well be a semiconductor.", "Spin–orbit coupling takes the ground state's density of states at the Fermi level from 0.50 to 0.33 per eV per atom. So large a change may come from a sharp peak, and is then unreliable."]}, "run_times": {"this_property": ["r²SCAN+rVV10 single point with electric field gradients, 2 runs (13 atoms): 21 s (252 k-points) and 27 s (704 k-points) on 16 vCPUs (Intel Xeon).", "r²SCAN+rVV10 single point (13 atoms, 252 k-points): 20 s on 16 vCPUs (Intel Xeon).", "Together these used 18 vCPU-minutes."]}}